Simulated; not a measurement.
{"formula": "Ca4BiSbO", "space_group": "I4mm", "property": "quasiparticle band gap", "method": {"name": "G₀W₀ from r²SCAN, without phonons or spin–orbit coupling, but for the values that name the coupling", "program": "dft", "known_error": "In our tests on nine simple compounds of Tl, Pb or Bi, G₀W₀ from r²SCAN was 0.3 eV too wide on average with spin–orbit coupling."}, "notes": ["For the gap with spin–orbit coupling, each band edge is moved as the coupling moves it in r²SCAN.", "The DFT code gives the quasiparticle levels, and our own scripts extrapolate them in plane waves and k-points and interpolate them onto a denser mesh of k-points.", "Coordinates of k are in the reciprocal axes of the conventional cell."], "values": {"band_gap_eV": 2.06, "gap_type": "indirect", "valence_top_at": "Γ", "conduction_bottom_at": "zone-boundary point k = (0, 0, 1)", "least_direct_gap_eV": 2.33, "least_direct_gap_at": "near k = (0, 0, 0.44)", "numerical_error_eV": 0.06, "quasiparticle_weight_at_valence_top": 0.78, "quasiparticle_weight_at_conduction_bottom": 0.78, "gap_between_the_same_states_in_r²SCAN_eV": 1.23, "gap_between_the_same_states_with_bare_exchange_eV": 6.5, "band_gap_with_spin_orbit_eV": 1.67, "least_direct_gap_with_spin_orbit_eV": 1.94}, "structure": {"cell": {"a": 4.687, "c": 16.396}, "sites": [["Ca", "2a", 0, 0, 0], ["Ca", "2a", 0, 0, 0.3306], ["Ca", "4b", 0, 0.5, 0.1594], ["Bi", "2a", 0, 0, 0.8015], ["Sb", "2a", 0, 0, 0.5223], ["O", "2a", 0, 0, 0.1531]], "relaxed_in": "r²SCAN+rVV10", "starting_structure": "a calculated one from the Alexandria database"}, "ground_state": {"method": "r²SCAN+rVV10", "program": "dft", "energy_above_hull_meV_per_atom": 0, "band_gap_eV": 1.21, "band_gap_with_spin_orbit_eV": 0.82, "magnetic_order": "none"}, "notes_on_the_results": {"notes": ["G₀W₀ starts from r²SCAN without rVV10, whose gap on this structure is 1.23 eV.", "On 147 k-points, with the screening and the empty bands cut off at 100 eV, G₀W₀'s gap is an unconverged 2.01 eV. Extrapolating the mesh, from 72 and 147 points, changes that by +0.01 eV. Extrapolating the basis, by runs with harder PAW files and cutoffs of up to 260 eV on a coarser mesh, and by a remainder that is fitted to higher cutoffs in small cells, changes it by +0.04 eV. The numerical error is about ±0.06 eV, mostly from the basis."]}, "run_times": {"this_property": ["G₀W₀@r²SCAN quasiparticle energies with their ground state, 3 runs (7 atoms): from 25 s (72 k-points, 447 bands, 100 eV screening cutoff) to 85 s (147 k-points, 447 bands, 100 eV screening cutoff) on 16 vCPUs (Intel Xeon), summing to 2.4 min.", "G₀W₀@r²SCAN quasiparticle energies with their ground state, 3 runs (7 atoms, 2×2×2 k-mesh): from 7 s (447 bands, 100 eV screening cutoff) to 20 s (912 bands, 165 eV screening cutoff) on 4 vCPUs (AMD EPYC), summing to 39 s.", "r²SCAN+rVV10 single point with band energies, 2 runs (7 atoms, 75 k-points): 7 s (bands at 28 k-points) and 11 s (bands at 1 k-point) on 4 vCPUs.", "r²SCAN single point, 2 runs (7 atoms): 8 s (75 k-points) and 10 s (243 k-points) on 4 vCPUs (AMD EPYC).", "r²SCAN single point with band energies, 4 runs (7 atoms, 75 k-points): from 8 s (bands at 6 k-points) to 18 s (bands at 55 k-points) on 4 vCPUs (AMD EPYC), summing to 44 s.", "r²SCAN+SOC single point with band energies (7 atoms, 75 k-points, with a search for the band edges over many further k-points): 14 s on 16 vCPUs (Intel Xeon).", "r²SCAN single point with band energies (7 atoms, 75 k-points, bands at 1 k-point): 4 s on 4 vCPUs (AMD EPYC).", "Together these used 50 vCPU-minutes."]}}